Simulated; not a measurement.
{"formula": "Dy2SnS5", "space_group": "Pbam", "property": "electric field gradients and quadrupole couplings", "method": {"name": "r²SCAN", "program": "our DFT code", "known_error": "In our tests on 74 crystals, 83 quadrupole couplings of various elements lay typically 10% from the measured ones, and within 25% four times in five, though small ones can be far off."}, "notes": ["The gradients are for atoms at rest. Vzz is the tensor's principal value of largest size. A coupling is the size of eQVzz/h, for the isotope's tabulated quadrupole moment Q (Stone, IAEA, INDC(NDS)-0833, 2021). A site's number counts its element's sites in the structure's order.", "Spin–orbit coupling is left out, which can move the gradients at and beside Sn. In our tests it moved some heavy elements' by next to nothing, and Bi's in Bi₂Se₃ by over half.", "Any hyperfine field from the 4f moments of Dy is left out.", "The remaining notes are on the crystal's structure and ground state.", "Dy is calculated as trivalent, with its 4f electrons held in the core, so their moment and levels are left out. Its PAW file is pslibrary's, regenerated with an added f projector that was set by agreement with VASP.", "The ground state's values with spin–orbit coupling are our DFT code's without it, plus the changes that VASP finds in r²SCAN, since our DFT code can't add it with our PAW files that hold 4f electrons in the core."], "caution": "Some of these results are doubtful; see the notes after them.", "structure": {"cell": {"a": 7.737, "b": 11.321, "c": 3.794}, "sites": [["Dy", "4g", 0.0257, 0.3267, 0], ["Sn", "2b", 0, 0, 0.5], ["S", "2d", 0, 0.5, 0.5], ["S", "4g", 0.1681, 0.0978, 0], ["S", "4h", 0.1778, 0.806, 0.5]], "relaxed_in": "r²SCAN", "starting_structure": "a calculated one from the Materials Project"}, "values": {"sites": {"Dy": {"Vzz_1e21_V_per_m2": null}, "Sn": {"Vzz_1e21_V_per_m2": 3.19, "asymmetry": 0.64}, "S1": {"Vzz_1e21_V_per_m2": -6.36, "asymmetry": 0.21, "Vzz_axis": "along a", "isotope": "33S", "quadrupole_coupling_size_MHz": 10.7, "highest_NQR_line_MHz": 5.38}, "S2": {"Vzz_1e21_V_per_m2": -9.58, "asymmetry": 0.63, "Vzz_axis": "at 84° to its shortest bond (to Sn)", "isotope": "33S", "quadrupole_coupling_size_MHz": 16.1, "highest_NQR_line_MHz": 8.55}, "S3": {"Vzz_1e21_V_per_m2": 5.66, "asymmetry": 0.36, "Vzz_axis": "towards a neighbouring Sn", "isotope": "33S", "quadrupole_coupling_size_MHz": 9.5, "highest_NQR_line_MHz": 4.85}}}, "ground_state": {"method": "r²SCAN", "program": "our DFT code", "energy_above_hull_meV_per_atom": 17, "magnetic_order_without_4f_moments": "none"}, "notes_on_the_results": {"notes": ["In 10²¹ V/m², Vzz comes out as +10.3 (asymmetry 0.81) at Dy. That isn't given as a value, since the 4f electrons are frozen as a round shell, which leaves out their own gradient.", "By Löwdin's projections, S1's p orbital along the axis of Vzz holds 1.71 electrons, and the two across it 1.54 each on average; S2's p orbital along the axis of Vzz holds 1.71 electrons, and the two across it 1.47 each on average; S3's p orbital along the axis of Vzz holds 1.47 electrons, and the two across it 1.63 each on average. These counts move charge from anions to cations, so they compare only between sites with like neighbours, and to about 0.03 electron. In our tests such counts followed large changes of a gradient, but not always those of about 10%.", "Where the asymmetry is near 1, Vzz's sign and axis say little.", "The remaining notes are on the crystal's structure and ground state.", "At its size, the gap in r²SCAN is typically 20 to 40% too narrow, by our tests, and can be under half the real one."]}, "run_times": {"this_property": ["Our DFT code, r²SCAN single point with electric field gradients (16 atoms, 120 k-points): 17 s on 4 vCPUs (AMD EPYC).", "Our DFT code, r²SCAN single point (16 atoms, 120 k-points): 25 s on 4 vCPUs (AMD EPYC).", "Together these used 2.8 vCPU-minutes."]}}